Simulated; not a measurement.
{"material": "Fm-3m LaH₂(111) on P6₃/mmc Dy(0001)", "family": "joints between two conductors", "design": {"substrate": "Dy", "film": "LaH2", "fit": 1}, "method": "One abrupt interface between two stoichiometric slabs in vacuum, at 0 K, with the film strained to the substrate. Indices are on the axes of each space group's standard setting. Each crystal was relaxed beforehand in r²SCAN+rVV10 in VASP. The learned potential PET-MAD ranked its faces and endings, and with D3 chose the arrangement, and but for magnetic metals and some other magnets set the film's thinning and inner displacements and each slab's far face, which DFT holds as they are. r²SCAN+rVV10 in our DFT code (PAW, 480 eV, dipole correction) relaxed up to 6 Å on each side of the interface, and the same atoms of each slab alone, for up to three pairs of endings. The values are those of the pair with the highest work of separation less the cost of its two cuts, which is the potential's less what the bare slabs gain in DFT.", "check_against_measurements": {"summary": "The works were compared with published values for 30 pairs. The 6 pairs of solid elements, whose values rest on estimated surface energies, were 0.27 J/m² off (root mean square), but the 24 of a metal on a carbide, nitride or boride, mostly measured as liquid drops and then raised by 28% (the median by which the solid metals' calculated surface energies exceed their liquids' measured surface tensions), were 1.3 J/m² too high on average, and their differences hardly beat predicting none (1.15 against 1.26 J/m²). The work functions of 41 faces, nearly all of elements, were 0.31 eV off, and 0.11 eV too low on average. Works between other compounds, and the distance, are unchecked. About a fifth of the library was added after this comparison: most of its magnets, ordered alloys and semimetals, every crystal of over 24 atoms, and those with Pr, Nd or a noble gas.", "properties": {"work of separation": {"bar": "missed, with an error in a change of 1.18 J/m², against a bar of 0.45 and 1.44 for predicting no change", "least_change_taken_as_resolved": "1.45 J/m²"}, "contact potential": {"bar": "missed, with an error in a change of 0.41 eV, against a bar of 0.30 and 0.82 for predicting no change", "least_change_taken_as_resolved": "0.45 eV"}}}, "known_limit": "Where our DFT code holds a lanthanide's 4f shell in the core, it uses pslibrary's PAW files with an added f projector. That projector was set by agreement with VASP, so a repeat in VASP isn't wholly independent.", "warnings": ["The 4f electrons of Dy are held in the core, as for a trivalent atom, by pslibrary's PAW files with an added f projector that was set by agreement with VASP.", "Nothing tests how far the two crystals would react in time, or whether this interface could be grown. Other faces, endings or oxygen contents can give very different values."], "substrate": {"formula": "Dy", "space_group": "P6_3/mmc", "lattice_lengths_A": [3.62, 3.62, 5.563], "face": "(0001)", "cells_in_the_ending": 1, "outer_planes_before_relaxing": "Dy, Dy at 2.8 Å", "bare_work_function_eV": 3.35}, "film": {"formula": "LaH2", "space_group": "Fm-3m", "lattice_lengths_A": [5.651, 5.651, 5.651], "face": "(111)", "cells_in_the_ending": 1, "outer_planes_before_relaxing": "H, La at 0.8 Å, H at 1.6 Å", "on_the_relaxed_bare_face": "each element's outermost atom lies at a depth of 0.0 Å for H and 0.9 Å for La", "note": "The lattice lengths are the unstrained crystal's, and the bare levels the strained film's.", "bare_work_function_eV": 2.49}, "fit": "7 cells of LaH₂(111) on 9 of Dy(0001), with [3-1-2] along [11-20], in 102.1 Å² and 129 atoms; the film is strained by +2.7% and +2.7% in the plane and −0.6% along its normal", "values": {"work_of_separation_J_per_m2": 1.56, "shortest_distance_across_A": 2.26, "contact_potential_eV": -0.85}, "standard_errors": {}, "definitions": {"work_of_separation_J_per_m2": "The energy to part the interface into two relaxed slabs, with the film still strained.", "shortest_distance_across_A": "The shortest distance between an atom of the substrate and one of the film.", "contact_potential_eV": "The film's work function less the substrate's, on the bare faces that join."}, "search": ["the learned potential PET-MAD, with D3's dispersion, relaxed 32 placings, and has a work of separation of 1.48 J/m² for this one", "Dy ends, before relaxing and in one cell of its face, in Dy, Dy at 2.8 Å", "LaH₂ ends, before relaxing and in one cell of its face, in H, La at 0.8 Å, H at 1.6 Å", "the potential has no spin, and was given Y in place of Dy"], "other_endings": [], "bonding": "shortest distance across 2.26 Å (H–Dy, the film's atom first); contacts within 1.17 times their covalent radii and 0.7 Å of both atoms' shortest: H–Dy 8.8 per nm² at 2.26–2.50 Å", "structure": {"cell_A": [[10.86, 0.0, 0.0], [-5.43, 9.405, 0.0], [0.0, 0.0, 38.4]], "symbols": "Dy Dy Dy Dy Dy Dy Dy Dy Dy Dy Dy Dy Dy Dy Dy Dy Dy Dy Dy Dy Dy Dy Dy Dy Dy Dy Dy Dy Dy Dy Dy Dy Dy Dy Dy Dy Dy Dy Dy Dy Dy Dy Dy Dy Dy H La H H La H H La H H La H H La H H La H H La H H La H H La H H La H H La H H La H H La H H La H H La H H La H H La H H La H H La H H La H H La H H La H H La H H La H H La H H La H H La H H La H", "substrate_atoms": 45, "positions_from_the_learned_potential_A": [[1.81, 1.03, 6.81], [0.0, 2.09, 9.55], [1.81, 1.04, 12.41], [0.0, 2.09, 15.29], [1.58, 0.75, 18.04], [0.0, 4.17, 6.81], [-1.81, 5.22, 9.55], [-0.0, 4.18, 12.41], [-1.75, 5.16, 15.29], [0.44, 4.12, 18.12], [-1.81, 7.3, 6.81], [-3.62, 8.36, 9.55], [-1.81, 7.31, 12.41], [-3.58, 8.28, 15.3], [-1.66, 7.08, 18.19], [5.43, 1.03, 6.81], [3.62, 2.09, 9.55], [5.43, 1.04, 12.41], [3.55, 2.08, 15.29], [5.21, 0.99, 18.18], [3.62, 4.17, 6.81], [1.81, 5.22, 9.55], [3.62, 4.18, 12.41], [1.87, 5.29, 15.29], [3.81, 4.12, 18.04], [1.81, 7.3, 6.81], [0.0, 8.36, 9.55], [1.81, 7.31, 12.41], [0.01, 8.35, 15.31], [1.95, 7.5, 18.19], [9.05, 1.03, 6.81], [7.24, 2.09, 9.55], [9.05, 1.04, 12.41], [7.15, 2.11, 15.29], [8.89, 1.48, 18.15], [7.24, 4.17, 6.81], [5.43, 5.22, 9.55], [7.24, 4.18, 12.41], [5.43, 5.26, 15.25], [7.19, 4.36, 18.04], [5.43, 7.3, 6.81], [3.62, 8.36, 9.55], [5.43, 7.31, 12.41], [3.65, 8.46, 15.33], [5.35, 7.29, 18.12], [7.01, 0.63, 31.59], [6.23, 2.88, 30.74], [4.68, 1.08, 30.08], [6.23, 2.87, 28.4], [4.68, 1.08, 27.59], [7.01, 0.64, 26.8], [4.68, 1.08, 25.14], [7.02, 0.64, 24.36], [6.24, 2.87, 23.59], [7.06, 0.63, 21.94], [6.28, 2.81, 21.13], [4.76, 1.08, 20.39], [-2.3, 8.69, 31.59], [2.36, 1.53, 30.74], [-4.63, 9.14, 30.08], [2.35, 1.53, 28.4], [-4.63, 9.15, 27.59], [-2.3, 8.7, 26.8], [-4.63, 9.14, 25.14], [-2.31, 8.71, 24.35], [2.36, 1.56, 23.55], [-2.35, 8.76, 21.92], [2.41, 1.64, 21.1], [-4.72, 8.94, 19.91], [0.8, 6.01, 31.59], [0.03, 8.25, 30.74], [-1.52, 6.45, 30.08], [0.02, 8.25, 28.4], [-1.53, 6.46, 27.59], [0.8, 6.01, 26.8], [-1.53, 6.46, 25.14], [0.8, 6.0, 24.36], [0.02, 8.25, 23.64], [0.76, 5.97, 21.94], [0.02, 8.26, 21.18], [-1.55, 6.53, 20.39], [4.68, 7.35, 31.59], [9.34, 0.19, 30.74], [2.35, 7.8, 30.08], [9.33, 0.19, 28.4], [2.35, 7.8, 27.59], [4.68, 7.35, 26.8], [2.35, 7.8, 25.14], [4.69, 7.34, 24.34], [9.34, 0.17, 23.56], [4.69, 7.29, 21.89], [9.37, 0.11, 21.11], [2.29, 7.75, 20.41], [7.78, 4.66, 31.59], [-3.85, 6.91, 30.74], [5.46, 5.11, 30.08], [-3.86, 6.9, 28.4], [5.46, 5.12, 27.59], [7.78, 4.67, 26.8], [5.45, 5.11, 25.14], [7.78, 4.67, 24.34], [-3.85, 6.91, 23.59], [7.73, 4.67, 21.89], [-3.8, 6.95, 21.16], [5.45, 5.14, 19.68], [0.03, 1.98, 31.59], [-0.75, 4.22, 30.74], [8.56, 2.42, 30.08], [-0.75, 4.22, 28.4], [8.56, 2.43, 27.59], [0.03, 1.98, 26.8], [8.56, 2.43, 25.14], [0.03, 1.98, 24.33], [-0.77, 4.21, 23.57], [0.04, 1.96, 21.89], [-0.84, 4.21, 21.11], [8.58, 2.32, 20.28], [3.91, 3.32, 31.59], [3.13, 5.56, 30.74], [1.58, 3.76, 30.08], [3.12, 5.56, 28.4], [1.58, 3.77, 27.59], [3.9, 3.32, 26.8], [1.58, 3.77, 25.14], [3.92, 3.33, 24.34], [3.12, 5.57, 23.59], [3.93, 3.36, 21.88], [3.04, 5.57, 21.14], [1.47, 3.83, 20.22]], "relaxed_positions_A": [[1.81, 1.03, 6.81], [0.0, 2.09, 9.55], [1.81, 1.04, 12.41], [-0.01, 2.09, 15.2], [1.52, 0.67, 17.97], [0.0, 4.17, 6.81], [-1.81, 5.22, 9.55], [0.0, 4.18, 12.41], [-1.72, 5.12, 15.26], [0.51, 4.07, 18.02], [-1.81, 7.3, 6.81], [-3.62, 8.36, 9.55], [-1.81, 7.31, 12.41], [-3.58, 8.24, 15.2], [-1.64, 7.08, 18.14], [5.43, 1.03, 6.81], [3.62, 2.09, 9.55], [5.43, 1.04, 12.41], [3.5, 2.06, 15.25], [5.19, 0.97, 18.13], [3.62, 4.17, 6.81], [1.81, 5.22, 9.55], [3.62, 4.18, 12.41], [1.89, 5.3, 15.2], [3.85, 4.1, 17.96], [1.81, 7.3, 6.81], [0.0, 8.36, 9.55], [1.81, 7.31, 12.41], [0.0, 8.35, 15.24], [1.95, 7.5, 18.14], [9.05, 1.03, 6.81], [7.24, 2.09, 9.55], [9.05, 1.04, 12.41], [7.13, 2.12, 15.21], [8.89, 1.52, 18.06], [7.24, 4.17, 6.81], [5.43, 5.22, 9.55], [7.24, 4.18, 12.41], [5.43, 5.23, 15.19], [7.21, 4.39, 17.96], [5.43, 7.3, 6.81], [3.62, 8.36, 9.55], [5.43, 7.31, 12.41], [3.67, 8.49, 15.29], [5.32, 7.18, 18.02], [7.0, 0.63, 31.5], [6.22, 2.88, 30.65], [4.67, 1.08, 30.0], [6.21, 2.88, 28.31], [4.67, 1.09, 27.5], [6.99, 0.64, 26.71], [4.66, 1.09, 25.05], [7.0, 0.64, 24.29], [6.23, 2.87, 23.52], [7.04, 0.65, 21.86], [6.25, 2.81, 21.07], [4.75, 1.08, 20.35], [-2.31, 8.7, 31.5], [2.34, 1.54, 30.65], [-4.64, 9.14, 30.0], [2.34, 1.53, 28.31], [-4.64, 9.15, 27.5], [-2.32, 8.7, 26.71], [-4.64, 9.15, 25.05], [-2.32, 8.71, 24.28], [2.35, 1.56, 23.45], [-2.34, 8.74, 21.85], [2.39, 1.56, 21.01], [-4.65, 9.08, 19.96], [0.79, 6.01, 31.5], [0.01, 8.25, 30.65], [-1.54, 6.46, 30.0], [0.01, 8.25, 28.31], [-1.54, 6.46, 27.5], [0.79, 6.01, 26.71], [-1.54, 6.46, 25.05], [0.78, 6.01, 24.29], [0.01, 8.25, 23.57], [0.78, 5.99, 21.86], [0.02, 8.26, 21.11], [-1.56, 6.55, 20.34], [4.67, 7.35, 31.5], [9.32, 0.19, 30.65], [2.34, 7.8, 30.0], [9.32, 0.19, 28.31], [2.34, 7.81, 27.5], [4.67, 7.36, 26.71], [2.34, 7.8, 25.05], [4.67, 7.34, 24.27], [9.34, 0.17, 23.47], [4.68, 7.32, 21.8], [9.32, 0.15, 21.03], [2.3, 7.75, 20.36], [7.77, 4.67, 31.5], [-3.86, 6.91, 30.65], [5.44, 5.11, 30.0], [-3.87, 6.91, 28.31], [5.44, 5.12, 27.5], [7.77, 4.67, 26.71], [5.44, 5.12, 25.05], [7.76, 4.68, 24.28], [-3.86, 6.91, 23.53], [7.75, 4.69, 21.8], [-3.82, 6.96, 21.08], [5.46, 5.18, 19.51], [0.01, 1.98, 31.5], [-0.76, 4.22, 30.65], [8.55, 2.42, 30.0], [-0.77, 4.22, 28.31], [8.54, 2.43, 27.5], [0.01, 1.98, 26.71], [8.54, 2.43, 25.05], [0.02, 1.98, 24.25], [-0.78, 4.21, 23.47], [0.03, 1.98, 21.79], [-0.79, 4.25, 21.03], [8.55, 2.38, 20.17], [3.89, 3.32, 31.5], [3.12, 5.57, 30.65], [1.57, 3.77, 30.0], [3.11, 5.56, 28.31], [1.56, 3.77, 27.5], [3.89, 3.33, 26.71], [1.56, 3.77, 25.05], [3.9, 3.34, 24.27], [3.11, 5.57, 23.52], [3.92, 3.35, 21.8], [3.06, 5.58, 21.07], [1.53, 3.83, 20.1]], "largest_force_eV_per_A": 0.036}, "run_times": ["structure search with the learned potential PET-MAD and D3 (129 atoms): 129 s on 16 vCPUs (AMD EPYC).", "r²SCAN+rVV10 relaxation of a slab in our DFT code, 3 runs (45 to 129 atoms): 64 to 712 s each on 16 vCPUs (Intel Xeon).", "r²SCAN+rVV10 single point of a slab in our DFT code, 3 runs (45 to 129 atoms): 98 to 878 s each on 16 vCPUs (Intel Xeon)."]}